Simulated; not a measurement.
{"formula": "Ca2Rh4InGa3", "space_group": "P-4m2", "property": "relaxed structure and formation energy", "method": {"name": "r²SCAN", "program": "dft", "known_error": "On alloys and other crystals with few anions or none in our tests, it missed measured formation enthalpies by 0.05 eV per atom and volumes by 1.5% on average. Its competing phases and elements may have used any of our builds. Put on one zero, their energies agreed within 0.13 meV per atom in nine of ten, but about one magnetic run in fifty ended in another state."}, "notes": ["A learned potential took the relaxation's first steps, and DFT finished it. No distortion of lower symmetry was looked for, except any that an order of spins or orbitals brings, so the crystal may be unstable against one.", "The hull is built from a list of measured and predicted phases of these elements, in the same method. Most of those were relaxed by a learned potential and then loosely by DFT, which in a few left the potential's cell as it was.", "In our tests the cohesive energies of 22 transition metals missed by 0.4 eV per atom on average, and a compound carries its elements' errors in proportion.", "The states at the Fermi level are averaged over about 0.1 eV.", "A label such as Rh1 counts that element's sites, in the structure's order.", "The formation energy is relative to fcc Ca, fcc Rh, tetragonal In and α-Ga.", "Our list of phases has no other structure of this formula, so none was compared."], "structure": {"cell": {"a": 4.324, "c": 10.077}, "sites": [["Ca", "2g", 0, 0.5, 0.2306], ["Rh", "1a", 0, 0, 0], ["Rh", "1b", 0.5, 0.5, 0], ["Rh", "2g", 0, 0.5, 0.6401], ["In", "1c", 0.5, 0.5, 0.5], ["Ga", "1d", 0, 0, 0.5], ["Ga", "2g", 0, 0.5, 0.883]], "relaxed_in": "r²SCAN", "before_relaxation": {"source": "a calculated one from the Alexandria database", "space_group": "P-4m2", "cell": {"a": 4.343, "c": 10.253}, "sites": [["Ca", "2g", 0, 0.5, 0.23], ["Rh", "1a", 0, 0, 0], ["Rh", "1b", 0.5, 0.5, 0], ["Rh", "2g", 0, 0.5, 0.6414], ["In", "1c", 0.5, 0.5, 0.5], ["Ga", "1d", 0, 0, 0.5], ["Ga", "2g", 0, 0.5, 0.8818]]}}, "values": {"formation_energy_eV_per_atom": -0.697, "energy_above_hull_meV_per_atom": 30, "cohesive_energy_eV_per_atom": 4.38, "band_gap_eV": 0.0, "states_at_fermi_level_per_eV_per_atom": 0.35, "unenhanced_sommerfeld_coefficient_mJ_per_K2_per_mol_of_atoms": 0.84, "density_g_per_cm3": 7.19, "volume_Å3_per_atom": 18.84, "magnetic_order": "none", "dimensions_of_bonding": 3, "is_polar": false, "nearest_neighbours_Å": {"Rh–Ga": 2.45, "Rh–In": 2.58, "Ca–Rh": 3.17}, "neighbours": {"Ca": "8 Rh (4 at 3.17 and 4 at 3.32 Å), 7 Ga (4 at 3.26, 2 at 3.47 and 1 at 3.50 Å) and 2 In at 3.47 Å", "Rh1 and Rh2": "4 Ga at 2.46 Å, 4 Rh at 3.06 Å and 4 Ca at 3.17 Å [distorted cuboctahedron]", "Rh3": "3 Ga (1 at 2.45 and 2 at 2.58 Å), 2 In at 2.58 Å and 4 Ca at 3.32 Å", "In": "4 Rh at 2.58 Å, 4 Ga at 3.06 Å and 4 Ca at 3.47 Å [distorted cuboctahedron]", "Ga1": "4 Rh at 2.58 Å, 4 In at 3.06 Å and 4 Ca at 3.47 Å [distorted cuboctahedron]", "Ga2": "5 Rh (1 at 2.45 and 4 at 2.46 Å) and 4 Ca at 3.26 Å"}, "shortest_distances_of_other_pairs_Å": {"Ga–Ga": 3.86}, "lowest_mixture_of_other_formulas": [{"formula": "CaRh2Ga2", "space_group": "I4/mmm", "share_of_atoms": 0.667, "formation_energy_eV_per_atom": -0.777, "structure_is_from": "OQMD"}, {"formula": "CaRh2Ga", "space_group": "P6_3/mmc", "share_of_atoms": 0.133, "formation_energy_eV_per_atom": -0.677, "structure_is_by_analogy": true}, {"formula": "CaRhIn2", "space_group": "Pnma", "share_of_atoms": 0.133, "formation_energy_eV_per_atom": -0.633, "structure_is_from": "the Materials Project"}, {"formula": "RhIn", "space_group": "Pm-3m", "share_of_atoms": 0.067, "formation_energy_eV_per_atom": -0.515, "structure_is_from": "the Materials Project"}], "energy_above_that_mixture_meV_per_atom": 30}, "notes_on_the_results": {"notes": ["No lower state came from starting with parallel or opposed spins."]}, "run_times": {"relaxation_and_ground_state": ["The learned potential PET-MAD, first guess at the structure, which DFT may not use (10 atoms): 12 s on 4 vCPUs (Intel Xeon).", "r²SCAN single point, 8 runs (10 atoms): from 9 s (192 k-points, light settings) to 45 s (486 k-points) on 4 vCPUs, summing to 3.2 min.", "r²SCAN single point, 4 runs (20 atoms, spin-polarised, light settings): from 16 s to 24 s (both of those: 96 k-points) on 16 vCPUs, summing to 79 s.", "r²SCAN relaxation (10 atoms, 196 k-points, 5 steps): 24 s on 4 vCPUs (AMD EPYC).", "r²SCAN single point with band energies (10 atoms, 256 k-points, bands at 126 k-points): 14 s on 16 vCPUs (AMD EPYC).", "Together these used 40 vCPU-minutes."]}}